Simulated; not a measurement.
{"material": "amorphous Ta₃₇Si₃₅Zr₂₈ oxide", "family": "amorphous high-κ oxides", "design": {"base": "Zr", "second": "Si", "second_percent": 35, "third": "Ta", "third_percent": 37, "fourth": null, "fourth_percent": 0, "nitrogen": 0}, "nominal_atomic_percent": {"O": 68.6, "Si": 10.99, "Ta": 11.62, "Zr": 8.79}, "method": "One cell of this glass, which learned potentials quenched from the melt and DFT then relaxed. One cell's values scatter about the glass's. Springs kept the hot anions from pairing. So fast a quench leaves more disorder than a real glass has, and the composition may really crystallise or unmix. VASP then calculated the cells in r²SCAN+rVV10 at one k-point, without spin. A cell counts as relaxed if no force is over 0.15 eV/Å. A learned potential proposes how the ions follow a strain or a field, and directions in which it slides are pinned. That can leave one cell's modulus a fifth too high. The moduli are Voigt's averages, an upper bound. Neighbours are counted within 1.32 times the cation's usual distance to its three nearest anions, and their means are over the cations. The mean bond length averages each kind of bond's median. The formation energy is from the elements' crystals and molecules, whose runs had their own cutoff and k-meshes, with no correction. The electrons' responses are plain r²SCAN's. The spectrum is of independent electrons on a finer mesh, with the empty bands raised by HSE06's shift. Tauc's line is fitted where α is 30,000 to 200,000 per cm, and no gap is given where it ends well below the cells' lowest transitions. The index is at 633 nm, from ε∞ in a finite field, with that spectrum's dispersion.", "check_against_measurements": {"summary": "Against measurements on dense films and bulk glasses of oxides and oxynitrides, this method's mean error, and its root-mean-square error in a change, were: density 1% low and 5% (45 cases); Young's modulus 18% low and 21% (29 cases); index 1% high and 3% (34 cases); dielectric constant κ 3% low and 37% (76 cases); Tauc gap 13% low and 23% (31 cases, and 1 with no value). Over amorphous materials of all sorts, they were 1% high and 2% for 50 bond lengths, and 1% high and 13% for 53 coordination numbers. No formation energy or thermal conductivity was compared.", "properties": {"density": {"bar": "met", "least_change_taken_as_resolved": "12%"}, "Young's modulus": {"bar": "missed, with an error in a change of 21% (23% among films), against a bar of 11% and 64% for predicting no change", "least_change_taken_as_resolved": "26%"}, "refractive index": {"bar": "missed, with an error in a change of 4.1% among films, against a bar of 3.5% and 19% for predicting no change", "least_change_taken_as_resolved": "7%"}, "dielectric constant κ": {"bar": "missed, with an error in a change of 37% (45% among films), against a bar of 15% and 90% for predicting no change", "least_change_taken_as_resolved": "57%"}, "Tauc gap": {"bar": "missed, with an error in a change of 23%, against a bar of 9% and 39% for predicting no change", "least_change_taken_as_resolved": "26%"}, "mean bond length": {"bar": "missed, with an error in a change of 2.7% among films, against a bar of 2% and 22% for predicting no change", "least_change_taken_as_resolved": "4%"}, "mean coordination number": {"bar": "missed, with an error in a change of 13% (15% among films), against a bar of 10% and 69% for predicting no change", "least_change_taken_as_resolved": "17%"}}}, "atoms_in_the_cell": {"O": 70, "Si": 11, "Ta": 12, "Zr": 9}, "density_g_per_cm3": 5.036, "youngs_modulus_gpa": 84.943, "mean_coordination": 5.125, "mean_bond_length_angstrom": 1.905, "formation_energy_ev_per_atom": -3.151, "static_dielectric_constant": 12.018, "refractive_index": 1.879, "tauc_gap_ev": 5.001, "bulk_modulus_gpa": 65.941, "shear_modulus_gpa": 33.044, "electronic_dielectric_constant": 3.419, "hse06_gap_between_levels_at_gamma_ev": 4.76, "failures": [], "structure_from_the_learned_potential": {"cubic_cell_side_angstrom": 11.369, "positions_angstrom": {"O": [[8.194, 0.89, 8.381], [9.941, 2.854, 3.226], [5.884, 8.204, 6.804], [7.749, 5.762, 11.197], [6.322, 6.886, 2.464], [5.986, 10.831, 1.761], [4.973, 1.902, 8.982], [8.063, 10.77, 10.598], [6.45, 3.501, 7.46], [1.936, 8.653, 9.704], [1.179, 2.43, 8.797], [2.607, 4.127, 0.752], [10.214, 9.704, 0.393], [8.405, 5.118, 2.921], [10.006, 7.226, 6.617], [1.995, 11.096, 5.23], [2.008, 4.277, 5.748], [6.857, 4.955, 4.897], [0.462, 1.705, 4.408], [10.223, 7.07, 0.229], [4.064, 3.986, 7.606], [0.83, 5.14, 7.804], [9.305, 9.72, 7.671], [7.091, 2.961, 3.34], [9.883, 11.261, 5.377], [7.815, 9.029, 1.309], [2.764, 11.15, 9.029], [7.376, 10.847, 6.326], [5.702, 4.334, 1.299], [4.394, 8.614, 1.829], [1.402, 6.511, 4.54], [8.972, 0.224, 1.437], [4.447, 11.341, 6.967], [2.563, 4.644, 9.459], [10.685, 1.5, 10.56], [8.765, 4.217, 6.591], [8.086, 8.445, 9.575], [1.752, 8.61, 1.253], [7.62, 2.599, 0.677], [4.61, 11.069, 4.437], [0.285, 3.952, 10.679], [3.572, 8.565, 6.014], [3.859, 7.068, 8.262], [0.143, 10.824, 2.765], [7.749, 0.366, 3.882], [4.903, 2.301, 5.472], [0.544, 1.938, 1.722], [6.411, 9.106, 4.101], [0.522, 10.245, 8.134], [4.704, 11.28, 10.845], [2.549, 1.963, 6.682], [1.33, 7.708, 7.105], [3.087, 2.028, 3.517], [1.437, 6.338, 10.848], [4.627, 4.469, 3.598], [6.031, 10.229, 8.665], [10.859, 7.883, 9.184], [8.37, 1.96, 5.883], [4.93, 1.675, 1.486], [0.214, 9.218, 5.422], [10.782, 4.78, 5.182], [3.241, 10.859, 1.676], [9.291, 5.705, 8.943], [4.399, 6.09, 5.918], [7.823, 3.35, 9.562], [0.921, 10.601, 10.842], [5.416, 4.234, 9.946], [2.479, 8.98, 3.61], [10.16, 3.111, 8.449], [1.034, 4.072, 3.289]], "Si": [[1.523, 10.219, 9.381], [4.633, 0.103, 1.069], [0.174, 2.662, 3.108], [5.259, 3.437, 8.568], [4.5, 7.406, 6.81], [8.69, 10.195, 0.619], [11.215, 2.727, 9.683], [2.932, 9.292, 2.08], [1.728, 4.702, 10.885], [0.966, 4.921, 4.689], [8.339, 0.393, 5.367]], "Ta": [[8.338, 2.721, 7.854], [6.561, 5.07, 2.938], [3.508, 1.061, 5.121], [7.904, 10.352, 8.772], [8.964, 6.939, 10.244], [1.841, 8.221, 5.213], [0.243, 11.194, 4.543], [2.148, 3.533, 7.569], [6.212, 8.779, 2.358], [10.868, 8.716, 7.427], [4.575, 0.096, 8.883], [6.954, 4.056, 11.113]], "Zr": [[10.279, 5.382, 7.214], [8.753, 3.792, 4.499], [0.415, 8.311, 11.237], [5.607, 9.987, 5.854], [11.106, 0.357, 0.789], [5.137, 4.25, 5.641], [7.206, 1.316, 2.224], [2.02, 6.706, 8.812], [3.802, 3.307, 2.156]]}}, "structure_relaxed_by_dft": {"cubic_cell_side_angstrom": 11.339, "positions_angstrom": {"O": [[8.156, 0.885, 8.349], [9.91, 2.852, 3.197], [5.911, 8.162, 6.792], [7.726, 5.768, 11.182], [6.306, 6.862, 2.447], [5.976, 10.791, 1.746], [4.908, 1.933, 8.973], [8.006, 10.765, 10.562], [6.425, 3.479, 7.439], [1.917, 8.625, 9.681], [1.164, 2.402, 8.779], [2.578, 4.098, 0.75], [10.187, 9.69, 0.335], [8.392, 5.116, 2.928], [9.996, 7.181, 6.598], [1.991, 11.047, 5.256], [2.036, 4.242, 5.728], [6.826, 4.942, 4.893], [0.462, 1.705, 4.395], [10.2, 7.035, 0.257], [4.057, 4.01, 7.577], [0.85, 5.138, 7.765], [9.257, 9.68, 7.636], [7.059, 2.958, 3.339], [9.859, 11.229, 5.373], [7.814, 8.988, 1.285], [2.759, 11.1, 8.95], [7.353, 10.81, 6.313], [5.672, 4.311, 1.294], [4.383, 8.59, 1.826], [1.416, 6.496, 4.546], [8.955, 0.218, 1.433], [4.476, 11.338, 6.92], [2.549, 4.604, 9.435], [10.626, 1.488, 10.525], [8.718, 4.221, 6.574], [8.063, 8.437, 9.561], [1.74, 8.579, 1.266], [7.641, 2.62, 0.703], [4.584, 11.006, 4.4], [0.251, 3.95, 10.641], [3.594, 8.576, 6.026], [3.874, 7.043, 8.254], [0.155, 10.797, 2.753], [7.721, 0.36, 3.867], [4.912, 2.288, 5.441], [0.57, 1.944, 1.704], [6.423, 9.083, 4.088], [0.486, 10.222, 8.131], [4.682, 11.246, 10.805], [2.583, 1.942, 6.689], [1.348, 7.71, 7.107], [3.082, 2.013, 3.516], [1.44, 6.317, 10.819], [4.604, 4.464, 3.583], [5.985, 10.175, 8.641], [10.797, 7.847, 9.171], [8.345, 1.955, 5.865], [4.921, 1.669, 1.474], [0.206, 9.19, 5.426], [10.773, 4.746, 5.195], [3.222, 10.837, 1.671], [9.236, 5.662, 8.93], [4.367, 6.099, 5.873], [7.789, 3.324, 9.547], [0.955, 10.6, 10.826], [5.406, 4.272, 9.924], [2.478, 8.973, 3.616], [10.128, 3.119, 8.41], [1.039, 4.07, 3.278]], "Si": [[1.513, 10.196, 9.358], [4.62, 0.099, 1.062], [0.176, 2.662, 3.09], [5.237, 3.457, 8.558], [4.512, 7.386, 6.8], [8.664, 10.172, 0.592], [11.165, 2.714, 9.651], [2.925, 9.27, 2.081], [1.704, 4.678, 10.859], [0.982, 4.907, 4.689], [8.315, 0.388, 5.351]], "Ta": [[8.29, 2.722, 7.821], [6.542, 5.052, 2.925], [3.513, 1.041, 5.119], [7.858, 10.324, 8.734], [8.956, 6.932, 10.216], [1.855, 8.213, 5.223], [0.246, 11.163, 4.538], [2.15, 3.516, 7.566], [6.21, 8.758, 2.338], [10.822, 8.694, 7.393], [4.562, 0.111, 8.847], [6.946, 4.062, 11.089]], "Zr": [[10.247, 5.343, 7.218], [8.723, 3.786, 4.49], [0.407, 8.268, 11.221], [5.596, 9.936, 5.816], [11.087, 0.362, 0.787], [5.094, 4.242, 5.614], [7.202, 1.32, 2.205], [2.033, 6.687, 8.794], [3.789, 3.293, 2.147]]}}, "run_times": ["melt and quench on the learned potential PET-MAD-S 1.6 (with VASP's single points, to correct its pressure), 6 runs (102 atoms): 6,924 to 9,572 s each on 4 vCPUs (AMD EPYC).", "r²SCAN+rVV10 relaxation in VASP, 6 runs (102 atoms): 489 to 3,442 s each on 16 vCPUs (AMD EPYC, Intel Xeon).", "r²SCAN response to a field in VASP, 4 runs (102 atoms): 1,768 to 2,749 s each on 16 vCPUs (AMD EPYC).", "r²SCAN+rVV10 force constants in VASP, 4 runs (102 atoms): 648 to 888 s each on 16 vCPUs (AMD EPYC).", "r²SCAN+rVV10 elastic constants in VASP, 5 runs (102 atoms): 842 to 1,259 s each on 16 vCPUs (AMD EPYC, Intel Xeon).", "HSE06 levels in VASP, 4 runs (102 atoms): 282 to 331 s each on 16 vCPUs (AMD EPYC).", "r²SCAN optical spectrum in VASP, 4 runs (102 atoms): 695 to 984 s each on 16 vCPUs (AMD EPYC).", "r²SCAN+rVV10 elastic constants in VASP, with no result: 1,198 s on 16 vCPUs (AMD EPYC).", "r²SCAN response to a field in VASP (again, by damped steps, as the Born charges had missed their sum rule) (102 atoms): 3,626 s on 16 vCPUs (AMD EPYC)."]}